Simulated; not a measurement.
{"formula": "K2TlBiF6", "space_group": "R3", "property": "refractive index and optical absorption", "method": {"name": "r²SCAN with spin–orbit coupling, by independent particles, with the shift that would give HSE06's gap without the coupling, and without excitons, local fields or phonons", "program": "dft", "known_error": "In our tests it missed 15 measured gaps of compounds of Tl, Pb or Bi by 0.4 eV on average, mostly too low, and eight refractive indices were 4% too high."}, "notes": ["Each transition is smeared by 0.1 eV, which limits how well an onset is placed.", "In our tests on five halides of Tl or Pb, HSE06's gap with the coupling was 0.4 to 1.0 eV narrower than the measured one.", "The remaining notes are on the crystal's structure and ground state.", "Without spin–orbit coupling, the gap in r²SCAN of a compound of Pb, Bi or Po can be far wider than the real one, as it is in PbTe and Bi₂Te₃.", "With spin–orbit coupling a gap in r²SCAN is usually too narrow, so it needn't be nearer the real one than the gap without."], "values": {"refractive_index_at_long_wavelengths": 1.64, "electronic_permittivity": 2.67, "refractive_index_at_589_nm": 1.67, "refractive_index_at_589_nm_by_polarisation": {"across c": 1.67, "along c": 1.66}, "birefringence_at_long_wavelengths": 0.01, "birefringence_at_589_nm": 0.011, "abbe_number": 28, "onset_of_direct_absorption_at_1_per_μm_eV": 4.9, "onset_above_band_gap_eV": 0.22, "onset_of_direct_absorption_at_10_per_μm_eV": 5.07, "direct_absorption_at_589_nm_per_μm": 0, "efficiency_of_an_ideal_solar_cell_0.5_μm_thick_by_direct_absorption_percent": 0.0}, "structure": {"cell": {"a": 6.666, "c": 15.768}, "sites": [["K", "3a", 0, 0, 0], ["K", "3a", 0, 0, 0.4927], ["Tl", "3a", 0, 0, 0.2284], ["Bi", "3a", 0, 0, 0.7245], ["F", "9b", -0.0161, 0.3683, 0.4462], ["F", "9b", 0.0911, 0.6706, 0.2982]], "relaxed_in": "r²SCAN", "starting_structure": "a calculated one from the Alexandria database"}, "ground_state": {"method": "r²SCAN", "program": "dft", "energy_above_hull_meV_per_atom": 40, "magnetic_order": "none"}, "notes_on_the_results": {"notes": ["Every transition is moved up by 0.76 eV, which without the coupling would make the least direct gap 5.60 eV, as in HSE06. The coupling narrows r²SCAN's least direct gap by 0.70 eV, to 4.14 eV, which the shift makes 4.90 eV. It narrows r²SCAN's band gap by 0.49 eV, and the same change turns the 5.18 eV in HSE06 into 4.68 eV.", "All polarisations reach 1 per μm together, at 4.90 eV.", "Up to 12 eV, the mean ε₂, smoothed by 0.1 eV, has peaks of 2.2 at 5.6 eV, 2.1 at 6.2 eV, 2.9 at 7.8 eV and 1.9 at 9.3 eV.", "Without the coupling, by the same functional and shift, absorption would reach 1 per μm at 5.76 eV, which is 0.58 eV above its band gap of 5.18 eV; the spread between polarisations would be 0.12 eV; the index at 589 nm would be 1.64; the Abbe number would be 33.0; a film's efficiency would be 0.0%."]}, "run_times": {"this_property": ["r²SCAN single point (10 atoms, 4×4×4 k-mesh): 5 s on 4 vCPUs (AMD EPYC).", "HSE06 single point with band energies (10 atoms, 3×3×3 k-mesh, bands at 1 k-point): 10 s on 16 vCPUs (Intel Xeon).", "r²SCAN+SOC single point with band energies (10 atoms, 4×4×4 k-mesh, with a search for the band edges over many further k-points): 7 s on 16 vCPUs (AMD EPYC).", "r²SCAN+SOC single point with independent-particle optics (10 atoms, 5×5×5 k-mesh, 15×15×15 k-mesh for the optics, 168 bands): 6.6 min on 16 vCPUs (Intel Xeon).", "r²SCAN single point with independent-particle optics (10 atoms, 5×5×5 k-mesh, 15×15×15 k-mesh for the optics, 84 bands): 1.8 min on 16 vCPUs (Intel Xeon).", "r²SCAN single point with independent-particle optics (10 atoms, 98 k-points, 84 bands, k·p interpolation between the k-points): 18 s on 4 vCPUs (AMD EPYC).", "Together these used 2.3 vCPU-hours."]}}